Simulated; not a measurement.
{"formula": "Ga2Sn2S5", "space_group": "Pna2_1", "property": "a calculation that gave no result", "of": "relaxed structure and ground state", "method": {"name": "r²SCAN", "program": "VASP 6.6.1", "in_general": "The crystal is relaxed with density functional theory in VASP, a plane-wave PAW code, using r²SCAN, a meta-GGA functional, with spin. DFT starts from a learned potential's guess (PET-MAD or PET-OMat) where that lies near the starting structure, and from the starting structure too where the guess goes far. A few collinear magnetic orders are tried wherever a moment survives, and the relaxation keeps the starting symmetry unless such an order lowers it. All this is at 0 K, for perfectly ordered crystals, without zero-point energy, spin–orbit coupling, a Hubbard U or long-range dispersion forces. VASP gives the energies, forces and stresses, and our own optimiser moves the atoms and the cell, with the stress corrected for the finite cutoff."}, "notes": ["Its times may leave out other runs that it had begun."], "structure": {"relaxed_in": null, "starting_structure": "a measured one from the Crystallography Open Database", "before_relaxation": {"space_group": "Pna2_1", "cell": {"a": 12.41, "b": 6.22, "c": 10.88}, "sites": [["Ga", "4a", 0.1804, 0.145, 0], ["Ga", "4a", 0.2321, 0.6374, 0.1695], ["Sn", "4a", 0.0212, 0.4455, 0.527], ["Sn", "4a", 0.0452, 0.0508, 0.3004], ["S", "4a", 0.0031, 0.138, 0.0578], ["S", "4a", 0.0595, 0.6377, 0.246], ["S", "4a", 0.1711, 0.964, 0.8156], ["S", "4a", 0.2142, 0.4879, 0.6471], ["S", "4a", 0.2271, 0.4934, 0.9778]]}}, "notes_on_the_results": {"notes": ["The electrons did not reach self-consistency."]}, "run_times": {"this_calculation": ["The learned potential PET-MAD, first guess at the structure, which DFT may not use (36 atoms): 17 s on 4 vCPUs (AMD EPYC).", "VASP, r²SCAN single point, with its SCF unconverged, 2 runs (36 atoms, 8 k-points, spin-polarised, light settings): 72 to 92 min each on 16 vCPUs (AMD EPYC).", "VASP, check of an input that wasn't run, unfinished: 1 s on 16 vCPUs (AMD EPYC).", "Together these used 44 vCPU-hours."]}}